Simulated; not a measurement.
{"formula": "Ca2Zn3Al", "space_group": "Fmmm", "property": "plasma frequency and Fermi velocity", "method": {"name": "r²SCAN", "program": "The DFT code and BoltzTraP2 26.3.1", "known_error": "In our tests on 28 metals, its plasma frequencies missed the measured ones by 13% in the median and were mostly too high, most of all in the magnets Fe and FeSn, at 1.7 and 2.6 times the measured."}, "notes": ["BoltzTraP2 interpolated the bands from 6804 irreducible k-points. The sums over the Fermi surface are at 300 K, without spin–orbit coupling. The plasma frequency is Drude's, unscreened. All electrons are taken to have one mean free path λ, which isn't calculated. Correlations that make electrons heavier are left out."], "caution": "The crystal's structure or ground state is in some doubt; see the notes after the results.", "structure": {"cell": {"a": 7.424, "b": 9.017, "c": 15.6}, "sites": [["Ca", "8f", 0.25, 0.25, 0.25], ["Ca", "8g", 0.2451, 0, 0], ["Zn", "8i", 0, 0, 0.1663], ["Zn", "16m", 0, 0.2498, 0.4171], ["Al", "8i", 0, 0, 0.334]], "relaxed_in": "r²SCAN", "starting_structure": "a calculated one from the Alexandria database"}, "values": {"plasma_frequency_eV": 4.94, "rms_fermi_velocity_1e5_m_per_s": 6.22, "resistivity_times_mean_free_path_1e-16_ohm_m2": 13.8, "lowest_plasma_frequency_eV": 4.53, "highest_plasma_frequency_eV": 5.49, "resistivity_times_mean_free_path_along_best_axis_1e-16_ohm_m2": 12.2, "resistivity_times_mean_free_path_along_worst_axis_1e-16_ohm_m2": 15.5}, "ground_state": {"method": "r²SCAN", "program": "dft", "energy_above_hull_meV_per_atom": 42, "magnetic_order": "none"}, "notes_on_the_results": {"notes": ["The plasma frequency is 5.49 eV along a, 4.76 along c and 4.53 along b, with a root mean square of 4.94. On their own k-mesh, these sums have 0.53 states per eV and atom at the Fermi level.", "The resistivity times λ is 12.2 × 10⁻¹⁶ Ω m² along a, 14.1 along c and 15.5 along b, with a harmonic mean of 13.8.", "The remaining notes are on the crystal's structure and ground state.", "Another structure of this formula, one built by analogy with a form of Ca₂Ag₃Al, in space group P6_3/mmc, lies 42 meV per atom below the crystal."]}, "run_times": {"this_property": ["r²SCAN single point with band energies, 14 runs (12 atoms, 189 k-points): from 14 s (bands at 60 k-points) to 2.5 min (bands at 2,268 k-points) on 16 vCPUs, summing to 13 min.", "BoltzTraP2, band interpolation and Boltzmann transport, 5 runs (12 atoms, 7 bands): from 6 s (60 irreducible k-points) to 40 s (2,526 irreducible k-points) on 4 vCPUs (AMD EPYC), summing to 72 s.", "BoltzTraP2, band interpolation and Boltzmann transport (12 atoms, 7 bands, 6,804 irreducible k-points): 2.6 min on 32 vCPUs (AMD EPYC).", "Together these used 4.9 vCPU-hours."]}}